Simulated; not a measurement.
{"formula": "K3NaSn3Se8", "space_group": "P4/nbm", "property": "formation and cohesive energy", "units": {"formation energy": "eV per atom", "cohesive energy": "eV per atom"}, "notes": ["The measured volume is a single paper's, mostly at room temperature, and other papers' can differ from it by 1 or 2%.", "These energies are for 0 K, without zero-point motion, and without spin–orbit coupling unless their method names it.", "The starting structure is a measured one from the Crystallography Open Database, with 30 atoms in the primitive cell.", "A method without structure_from relaxed the crystal itself. Its time sums all of its runs on this crystal, with any search of magnetic orders. A method with structure_from starts from that ground state, whose runs its time leaves out, and so does one with relaxed_again_from, which then relaxes the crystal by its own method. Runs on elements and free atoms, which many crystals share, are mostly left out too. Machines differ, so like runs' times can differ severalfold. K-points are counted before symmetry."], "calculated": {"the local density approximation": [{"method": "LDA", "program": "our DFT code", "notes": ["Its PAW files were made for PBE, and in tests two programs' LDA formation energies typically differed by 0.01 eV per atom, and by 0.02 in oxides."], "values": {"formation energy": -0.755}, "volume_above_measured_percent": -7.0, "vCPU_hours": 0.38, "longest_run": "Our DFT code, LDA single point (30 atoms, 18 k-points, spin-polarised): 71 s on 4 vCPUs (Intel Xeon)"}], "GGAs": [{"method": "AM05", "program": "VASP 6.6.1", "values": {"formation energy": -0.763}, "volume_above_measured_percent": 4.6}, {"method": "BLYP", "program": "our DFT code", "values": {"formation energy": -0.8}, "volume_above_measured_percent": 18.5, "vCPU_hours": 0.63, "longest_run": "Our DFT code, BLYP single point (30 atoms, 18 k-points, spin-polarised): 75 s on 4 vCPUs (Intel Xeon)"}, {"method": "PBE", "program": "VASP 6.6.1", "values": {"formation energy": -0.78}, "volume_above_measured_percent": 8.3}, {"method": "PBE", "program": "our DFT code", "values": {"formation energy": -0.781}, "volume_above_measured_percent": 8.2, "vCPU_hours": 0.42, "longest_run": "Our DFT code, PBE single point (30 atoms, 75 k-points): 52 s on 4 vCPUs (Intel Xeon)"}, {"method": "PBEsol", "program": "our DFT code", "values": {"formation energy": -0.752}, "volume_above_measured_percent": -0.7, "vCPU_hours": 0.56, "longest_run": "Our DFT code, PBEsol single point (30 atoms, 18 k-points, spin-polarised): 75 s on 4 vCPUs (Intel Xeon)"}, {"method": "PBEsol", "program": "VASP 6.6.1", "values": {"formation energy": -0.75}, "volume_above_measured_percent": -0.7}, {"method": "revPBE", "program": "our DFT code", "values": {"formation energy": -0.759}, "volume_above_measured_percent": 17.5, "vCPU_hours": 0.46, "longest_run": "Our DFT code, revPBE single point (30 atoms, 18 k-points, spin-polarised): 75 s on 4 vCPUs (Intel Xeon)"}, {"method": "RPBE", "program": "our DFT code", "values": {"formation energy": -0.756}, "volume_above_measured_percent": 19.8, "vCPU_hours": 0.92, "longest_run": "Our DFT code, RPBE single point with band energies (30 atoms, 8 k-points, bands at 46 k-points): 89 s on 16 vCPUs (Intel Xeon)"}], "GGAs with dispersion forces": [{"method": "BEEF-vdW", "program": "VASP 6.6.1", "values": {"formation energy": -0.808}, "volume_above_measured_percent": 10.0}, {"method": "optB86b-vdW", "program": "VASP 6.6.1", "values": {"formation energy": -0.789}, "volume_above_measured_percent": 0.2}, {"method": "optB88-vdW", "program": "VASP 6.6.1", "values": {"formation energy": -0.815}, "volume_above_measured_percent": 1.7}, {"method": "PBE+D3", "program": "our DFT code", "values": {"formation energy": -0.78}, "volume_above_measured_percent": -1.4, "vCPU_hours": 0.53, "longest_run": "Our DFT code, PBE+D3 single point (30 atoms, 75 k-points): 47 s on 4 vCPUs (Intel Xeon)"}, {"method": "rev-vdW-DF2", "program": "VASP 6.6.1", "values": {"formation energy": -0.778}, "volume_above_measured_percent": 0.8}, {"method": "revPBE+D3", "program": "our DFT code", "values": {"formation energy": -0.776}, "volume_above_measured_percent": -2.9, "vCPU_hours": 0.67, "longest_run": "Our DFT code, revPBE+D3 single point (30 atoms, 18 k-points, spin-polarised): 76 s on 4 vCPUs (Intel Xeon)"}, {"method": "rVV10", "program": "VASP 6.6.1", "values": {"formation energy": -0.769}, "volume_above_measured_percent": 2.8}, {"method": "vdW-DF-cx", "program": "VASP 6.6.1", "values": {"formation energy": -0.766}, "volume_above_measured_percent": -0.3}, {"method": "vdW-DF2", "program": "VASP 6.6.1", "values": {"formation energy": -0.809}, "volume_above_measured_percent": 11.9}, {"method": "vdW-DF3-opt2", "program": "VASP 6.6.1", "values": {"formation energy": -0.771}, "volume_above_measured_percent": -0.7}], "meta-GGAs": [{"method": "LAK", "program": "VASP 6.6.1", "values": {"formation energy": -0.899}, "volume_above_measured_percent": 5.7}, {"method": "MS2", "program": "VASP 6.6.1", "values": {"formation energy": -0.842}, "volume_above_measured_percent": 2.6}, {"method": "r²SCAN", "program": "our DFT code", "values": {"formation energy": -0.924, "cohesive energy": 3.17}, "volume_above_measured_percent": 3.8, "vCPU_hours": 0.79, "longest_run": "Our DFT code, r²SCAN single point (30 atoms, 18 k-points, spin-polarised): 60 s on 16 vCPUs (AMD EPYC)"}, {"method": "r²SCAN", "program": "VASP 6.6.1", "values": {"formation energy": -0.925, "cohesive energy": 3.16}, "volume_above_measured_percent": 3.6}, {"method": "r²SCAN", "program": "ABINIT 10.8.3", "values": {"formation energy": -0.922}, "volume_above_measured_percent": 3.9}, {"method": "r²SCAN+D3", "program": "our DFT code", "values": {"formation energy": -0.935}, "volume_above_measured_percent": -0.3, "vCPU_hours": 1.1, "longest_run": "Our DFT code, r²SCAN+D3 single point with band energies (30 atoms, 18 k-points, bands at 46 k-points): 1.8 min on 16 vCPUs (Intel Xeon)"}, {"method": "r²SCAN+D4", "program": "our DFT code", "values": {"formation energy": -0.914}, "volume_above_measured_percent": 1.3, "vCPU_hours": 0.8, "longest_run": "Our DFT code, r²SCAN+D4 relaxation (30 atoms, 18 k-points, 6 steps): 62 s on 16 vCPUs (Intel Xeon)"}, {"method": "r²SCAN+rVV10", "program": "our DFT code", "values": {"formation energy": -0.921, "cohesive energy": 3.32}, "volume_above_measured_percent": -0.2, "vCPU_hours": 0.65, "longest_run": "Our DFT code, r²SCAN+rVV10 single point (30 atoms, 18 k-points, spin-polarised): 61 s on 16 vCPUs (AMD EPYC)"}, {"method": "SCAN", "program": "VASP 6.6.1", "values": {"formation energy": -0.876}, "volume_above_measured_percent": 2.1}, {"method": "r²SCAN+rVV10, corrected for spin–orbit coupling", "program": "our DFT code", "structure_from": "r²SCAN+rVV10", "spin_orbit_shift_from": {"formation energy": "r²SCAN+rVV10+SOC in our DFT code"}, "values": {"formation energy": -0.919}, "vCPU_hours": 0.15, "longest_run": "Our DFT code, r²SCAN+rVV10+SOC single point with band energies (30 atoms, 8 k-points, bands at 9 k-points): 34 s on 16 vCPUs (AMD EPYC)"}, {"method": "r²SCAN, corrected for spin–orbit coupling", "program": "our DFT code", "structure_from": "r²SCAN", "spin_orbit_shift_from": {"formation energy": "r²SCAN+SOC in our DFT code"}, "values": {"formation energy": -0.922}, "vCPU_hours": 0.2, "longest_run": "Our DFT code, r²SCAN+SOC single point with band energies (30 atoms, 8 k-points, bands at 9 k-points): 44 s on 16 vCPUs (Intel Xeon)"}], "hybrid functionals": [{"method": "B3LYP", "program": "our DFT code", "values": {"formation energy": -0.889}, "volume_above_measured_percent": 13.8, "vCPU_hours": 2.3, "longest_run": "Our DFT code, B3LYP relaxation (30 atoms, 8 k-points, 6 steps): 1.9 min on 32 vCPUs (AMD EPYC)"}, {"method": "HSE06", "program": "our DFT code", "values": {"formation energy": -0.869}, "volume_above_measured_percent": 5.9, "vCPU_hours": 3.3, "longest_run": "Our DFT code, HSE06 relaxation (30 atoms, 8 k-points, 6 steps): 1.9 min on 32 vCPUs (AMD EPYC)"}, {"method": "HSE06", "program": "VASP 6.6.1", "values": {"formation energy": -0.873}, "volume_above_measured_percent": 5.2}, {"method": "HSE06+D3", "program": "our DFT code", "values": {"formation energy": -0.91}, "volume_above_measured_percent": -5.5, "vCPU_hours": 2.2, "longest_run": "Our DFT code, HSE06+D3 relaxation (30 atoms, 8 k-points, 7 steps): 1.9 min on 32 vCPUs (Intel Xeon)"}, {"method": "HSEsol", "program": "our DFT code", "values": {"formation energy": -0.867}, "volume_above_measured_percent": 0.2, "vCPU_hours": 6.7, "longest_run": "Our DFT code, HSEsol relaxation (30 atoms, 8 k-points, 5 steps): 8.7 min on 32 vCPUs (AMD EPYC)"}, {"method": "PBE0", "program": "our DFT code", "values": {"formation energy": -0.879}, "volume_above_measured_percent": 5.7, "vCPU_hours": 2.5, "longest_run": "Our DFT code, PBE0 relaxation (30 atoms, 8 k-points, 6 steps): 92 s on 32 vCPUs (AMD EPYC)"}, {"method": "r²SCAN0", "program": "our DFT code", "values": {"formation energy": -0.967}, "volume_above_measured_percent": 2.9, "vCPU_hours": 2.7, "longest_run": "Our DFT code, r²SCAN0 relaxation (30 atoms, 8 k-points, 6 steps): 1.8 min on 32 vCPUs (AMD EPYC)"}, {"method": "r²SCANh", "program": "our DFT code", "values": {"formation energy": -0.943}, "volume_above_measured_percent": 3.5, "vCPU_hours": 2.4, "longest_run": "Our DFT code, r²SCAN single point with band energies (30 atoms, 18 k-points, bands at 46 k-points): 99 s on 16 vCPUs (Intel Xeon)"}, {"method": "HSE06, corrected for spin–orbit coupling", "program": "our DFT code", "structure_from": "HSE06", "spin_orbit_shift_from": {"formation energy": "r²SCAN+SOC in our DFT code"}, "values": {"formation energy": -0.866}, "vCPU_hours": 1.6, "longest_run": "Our DFT code, HSE06+SOC single point with band energies (30 atoms, 4 k-points, bands at 2 k-points): 2.6 min on 32 vCPUs (AMD EPYC)"}]}, "without_a_value": [{"methods": ["revTPSS in VASP"], "why": "Our set-up doesn't run it."}, {"methods": ["r²SCAN-L in VASP"], "why": "Our set-up doesn't run it."}, {"methods": ["OFR2 in VASP"], "why": "Our set-up doesn't run it."}]}